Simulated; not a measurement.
{"formula": "FeInIrO6", "space_group": "P-31c", "property": "electric field gradients and quadrupole couplings", "method": {"name": "r²SCAN+U (U = 2.5 eV on Fe)", "program": "dft", "known_error": "These runs use the DFT code's usual PAW data, as the ground state did."}, "notes": ["The gradients are for atoms at rest. Vzz is the tensor's principal value of largest size. A coupling is the size of eQVzz/h, for the isotope's tabulated quadrupole moment Q (Stone, IAEA, INDC(NDS)-0833, 2021).", "Spin–orbit coupling is left out, which can move the gradients at and beside In and Ir. In our tests it moved some heavy elements' by next to nothing, and Bi's in Bi₂Se₃ by over half.", "The gradient at Ir depends on how its open d shell is filled, which spin–orbit coupling, left out here, can change. In our tests on four salts of Fe with nearly degenerate d orbitals, the splittings were mostly 1.6 to 3 times too large.", "The remaining notes are on the crystal's structure and ground state.", "The ground state's band edges weren't searched for again with spin–orbit coupling, so its gap with that may be too wide. The ground state's two gaps alone don't show whether spin–orbit coupling has inverted the bands.", "The magnetic orders were compared without spin–orbit coupling, which is strong on Ir, and can change which is lowest.", "r²SCAN+U can choose the wrong magnetic order, or give one to a crystal that really has none."], "caution": "Some of these results are doubtful; see the notes after them.", "values": {"sites": {"Fe": {"Vzz_1e21_V_per_m2": 1.05, "asymmetry": 0.23}, "In": {"Vzz_1e21_V_per_m2": 5.8, "asymmetry": 0.43, "isotope": "115In", "quadrupole_coupling_size_MHz": 108, "highest_NQR_line_MHz": 17.8}, "Ir": {"Vzz_1e21_V_per_m2": 2.74, "asymmetry": 0.17, "Vzz_axis": "at 46° to its shortest bond (to O)", "isotope": "191Ir", "quadrupole_coupling_size_MHz": 54.1, "highest_NQR_line_MHz": 27.2}, "O": {"Vzz_1e21_V_per_m2": 7.33, "asymmetry": 0.89, "isotope": "17O", "quadrupole_coupling_size_MHz": 4.54, "highest_NQR_line_MHz": 1.22}}}, "structure": {"cell": {"a": 5.203, "c": 8.589}, "sites": [["Fe", "2b", 0, 0, 0], ["In", "2c", "1/3", "2/3", 0.25], ["Ir", "2d", "2/3", "1/3", 0.25], ["O", "12i", 0.0318, 0.3521, 0.6244]], "relaxed_in": "r²SCAN+U (U = 2.5 eV on Fe)", "starting_structure": "a calculated one from the Alexandria database"}, "ground_state": {"method": "r²SCAN+U", "program": "dft", "energy_above_hull_meV_per_atom": 145, "magnetic_order": "antiferromagnetic", "kind_of_order_is_decided_in_this_method": false}, "notes_on_the_results": {"notes": ["By Löwdin's projections in the DFT code, Ir's d orbitals hold 6.58 electrons, and dxy + dx²−y² − (dxz + dyz)/2 − dz² is 0.00, with z along the axis of Vzz. These counts move charge from anions to cations, so they compare only between sites with like neighbours, and to about 0.03 electron. A positive imbalance makes Vzz more positive, but uneven p orbitals, which aren't counted, often outweigh it.", "The gradient at Ir is less sure than the known error says.", "The gradients are those of the magnetic state, whose order, uneven filling of the orbitals or slight distortion can give a site a gradient or an asymmetry that the structure's symmetry forbids. Where it makes a site's atoms differ, the largest is given. Vzz runs from −7.10 to +7.33 at O. An NQR line leaves out the hyperfine field of that order, which would split it.", "Where the asymmetry is near 1, Vzz's sign and axis say little.", "The remaining notes are on the crystal's structure and ground state.", "The magnetic order is undecided, since the states that were compared may fill their orbitals differently.", "In its magnetic order, a distortion strains the crystal by up to 0.3% and shifts atoms by up to 0.02 Å, which is averaged out in the structure that is given.", "The electrons with a U may settle in several states, and this is the lowest that a search found in this cell.", "The crystal has moments on Ir, which has no U, and in our tests on such compounds so narrow a gap in r²SCAN+U was typically a seventh of HSE06's."]}, "run_times": {"this_property": ["r²SCAN+U single point with electric field gradients (36 atoms, 90 k-points, spin-polarised): 39 s on 16 vCPUs (Intel Xeon).", "r²SCAN+U single point (36 atoms, 90 k-points, spin-polarised): 57 s on 16 vCPUs (AMD EPYC).", "Together these used 26 vCPU-minutes."]}}